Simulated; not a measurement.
{"series": "Hf0.5Zr0.5O2 with 2 X on cation sites and 1 anion vacancy, in a cell of 32 formula units, as a (111) film at -1% strain", "what_changes": "the element X", "about": "These values are gathered from the members' own records, and the series may have further members that aren't given here. A pair of members is compared in the methods that have both. The methods disagree on it if two put it in opposite orders, each by more than any stated margin, and it's otherwise too close to tell if one is within that margin. Signs are counted likewise. A percentage is null where the mean size is within the margin. Agreement between methods doesn't show that they're right.", "quantities": [{"quantity": "the monoclinic (P2₁/c) phase's energy over that of the polar phase in the film's named orientation, in meV per formula unit"}, {"quantity": "the tetragonal (P4₂/nmc) phase's energy over that of the polar phase in the film's named orientation, in meV per formula unit"}, {"quantity": "the best-oriented polar phase's energy over that of the polar phase in the film's named orientation, in meV per formula unit"}, {"quantity": "the polar phase's gap, in eV", "methods_and_checks": ["DFT, from structures that the learned potential PET-MAD proposed. Each semilocal functional has its own relaxations, and any other method is a single point on those of r²SCAN+rVV10. A film is a bulk cell, strained from its own composition's stress-free polar phase. The gap counts a defect's level. The nearest checks against measurements follow. The HSE06 gap, against a film of Hf0.5Zr0.5O2: 6% too high on 1 value (mark 10%). This met our marks."], "agreement": {"margin": 0.03, "all methods": {"on_each_pair's_order": {"agree": 12, "disagree": 0, "too_close_to_tell": 3}}, "r²SCAN against r²SCAN+rVV10": {"on_each_pair's_order": {"agree": 13, "disagree": 0, "too_close_to_tell": 2}, "mean_difference": 0.0483, "mean_absolute_difference_as_percent_of_the_mean_size": 1.2}, "PBEsol against r²SCAN+rVV10": {"on_each_pair's_order": {"agree": 12, "disagree": 0, "too_close_to_tell": 3}, "mean_difference": -0.432, "mean_absolute_difference_as_percent_of_the_mean_size": 11.0}, "LDA against r²SCAN+rVV10": {"on_each_pair's_order": {"agree": 12, "disagree": 0, "too_close_to_tell": 3}, "mean_difference": -0.45, "mean_absolute_difference_as_percent_of_the_mean_size": 11.5}, "HSE06 against r²SCAN+rVV10": {"on_each_pair's_order": {"agree": 12, "disagree": 0, "too_close_to_tell": 3}, "mean_difference": 1.11, "mean_absolute_difference_as_percent_of_the_mean_size": 28.3}}}, {"quantity": "the barrier to uniform reversal by the tetragonal structure, in meV per formula unit"}, {"quantity": "the barrier to uniform reversal across the cation planes, in meV per formula unit"}, {"quantity": "the barrier on the lowest free path found, in meV per formula unit"}, {"quantity": "the polarisation that reverses by the tetragonal structure, in μC/cm²", "methods_and_checks": ["DFT, from structures that the learned potential PET-MAD proposed. Each semilocal functional has its own relaxations, and any other method is a single point on those of r²SCAN+rVV10. A film is a bulk cell, strained from its own composition's stress-free polar phase. The nearest checks against measurements follow, for r²SCAN+rVV10. The polarisation by the tetragonal route, against spontaneous ones inferred from Y-doped HfO2 films: 12% off on 3 values (mark 20%). This met our marks. That polarisation, against √3 times the remanent one of (111) HfO2 films with Ce, Y or Zr: 2.1 times as large on 5 values (mark 20%); the changes are 46% off; 2 of 2 go the right way. This missed our marks. A remanent value counts only the part of a film that is polar and switches."], "agreement": {"margin": 0.3, "all methods": {"on_each_pair's_order": {"agree": 14, "disagree": 0, "too_close_to_tell": 1}}, "PBEsol against r²SCAN+rVV10": {"on_each_pair's_order": {"agree": 14, "disagree": 0, "too_close_to_tell": 1}, "mean_difference": 0.6, "mean_absolute_difference_as_percent_of_the_mean_size": 1.2}, "LDA against r²SCAN+rVV10": {"on_each_pair's_order": {"agree": 14, "disagree": 0, "too_close_to_tell": 1}, "mean_difference": 2.53, "mean_absolute_difference_as_percent_of_the_mean_size": 5.2}, "r²SCAN against r²SCAN+rVV10": {"on_each_pair's_order": {"agree": 9, "disagree": 0, "too_close_to_tell": 1}, "mean_difference": -1.9, "mean_absolute_difference_as_percent_of_the_mean_size": 3.8}}}, {"quantity": "the polarisation that reverses across the cation planes, in μC/cm²", "methods_and_checks": ["DFT, from structures that the learned potential PET-MAD proposed. Each semilocal functional has its own relaxations, and any other method is a single point on those of r²SCAN+rVV10. A film is a bulk cell, strained from its own composition's stress-free polar phase. The nearest checks against measurements follow, for r²SCAN+rVV10. The polarisation by the tetragonal route, against spontaneous ones inferred from Y-doped HfO2 films: 12% off on 3 values (mark 20%). This met our marks. That polarisation, against √3 times the remanent one of (111) HfO2 films with Ce, Y or Zr: 2.1 times as large on 5 values (mark 20%); the changes are 46% off; 2 of 2 go the right way. This missed our marks. A remanent value counts only the part of a film that is polar and switches."], "agreement": {"margin": 0.3, "all methods": {"on_each_pair's_order": {"agree": 14, "disagree": 0, "too_close_to_tell": 1}}, "r²SCAN against r²SCAN+rVV10": {"on_each_pair's_order": {"agree": 14, "disagree": 0, "too_close_to_tell": 1}, "mean_difference": 1.33, "mean_absolute_difference_as_percent_of_the_mean_size": 2.0}, "PBEsol against r²SCAN+rVV10": {"on_each_pair's_order": {"agree": 14, "disagree": 0, "too_close_to_tell": 1}, "mean_difference": -0.167, "mean_absolute_difference_as_percent_of_the_mean_size": 0.6}, "LDA against r²SCAN+rVV10": {"on_each_pair's_order": {"agree": 14, "disagree": 0, "too_close_to_tell": 1}, "mean_difference": -0.183, "mean_absolute_difference_as_percent_of_the_mean_size": 0.5}}}]}